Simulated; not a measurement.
{"series": "Ir in place of Si at the dislocations of Si", "what_changes": "the dislocation", "about": "These values are gathered from the members' own records, and the series may have further members that aren't given here. A pair of members is compared in the methods that have both. The methods disagree on it if two put it in opposite orders, each by more than any stated margin, and it's otherwise too close to tell if one is within that margin. Signs are counted likewise. A percentage is null where the mean size is within the margin. Agreement between methods doesn't show that they're right.", "quantities": [{"quantity": "the binding energy at the best place found, with the Fermi level at mid-gap unless a note says otherwise, in eV (positive for attraction)", "methods_and_checks": ["Plane-wave PAW DFT, on periodic arrays of dislocations 1 to 4 nm apart. r²SCAN relaxed the structures, and the other methods are single points. This kind of calculation missed its small check against measurements. In Si, r²SCAN binds neutral O 44% and neutral B 90% more strongly than measured, and neutral Au 53% more weakly, though measurements average over sites. A weaker check of sites, mostly against images of nitride alloys, passed with 9 of 10: in eight cases in GaN, AlN and diamond (four from one experiment) r²SCAN puts the solute on the observed side of the core, as its size alone would, and in GaN it picks the dislocation that gathers more Al, but not the one that gathers more Mg. Binding energies in other hosts, and the charge levels, are unchecked."], "members": [{"member": "30° Shockley partial", "note": "Its charge is −1 at the core and +1 in the perfect crystal.", "r²SCAN": 0.5, "HSE06": 0.63, "dielectric-dependent r²SCAN hybrid": 0.6}, {"member": "90° Shockley partial (double period)", "note": "Its charge is −1 at the core and +1 in the perfect crystal.", "r²SCAN": 0.67, "HSE06": 0.91, "dielectric-dependent r²SCAN hybrid": 0.78}, {"member": "90° Shockley partial (single period)", "note": "Its charge is −1 at the core and +1 in the perfect crystal.", "r²SCAN": 1.05, "HSE06": 1.22, "dielectric-dependent r²SCAN hybrid": 1.16}, {"member": "Frank partial of interstitial type", "note": "Its charge is −1 at the core and +1 in the perfect crystal.", "r²SCAN": 1.09, "HSE06": 1.22, "dielectric-dependent r²SCAN hybrid": 1.14}, {"member": "Frank partial of vacancy type", "note": "Its charge is −1 at the core and +1 in the perfect crystal."}, {"member": "perfect 60° dislocation (glide set)", "note": "Its charge is −1 at the core and +1 in the perfect crystal. In r²SCAN the clean cell would itself take up charge at that Fermi level, so the neutral line isn't the true reference there.", "r²SCAN": 0.97, "HSE06": 1.17, "dielectric-dependent r²SCAN hybrid": 1.08}, {"member": "Lomer edge dislocation", "note": "Its charge is −1 at the core and +1 in the perfect crystal. Its record lists other doubts.", "dielectric-dependent r²SCAN hybrid": 0.8}, {"member": "perfect screw dislocation (glide set)", "note": "Its charge is −1 at the core and +1 in the perfect crystal.", "HSE06": 0.98, "dielectric-dependent r²SCAN hybrid": 0.93}]}]}